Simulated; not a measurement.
{"formula": "CePt2B", "space_group": "P6_222", "property": "a calculation that gave no result", "of": {"calculation": "a slab", "settings": {"faces": 3, "most_electrons": 2100, "hybrid_electrons": 1200, "states": true, "thickness": 12, "hybrid": false}, "face": "(1 0 -1 1)", "cut": "2 of 2"}, "method": {"name": "a slab, for the crystal as relaxed in r²SCAN", "program": "dft"}, "notes": ["The remaining notes are on the crystal's structure and ground state.", "r²SCAN leaves the 4f electron of trivalent Ce at the Fermi level, which can make an insulator a metal. A partly filled 4f shell has several states in r²SCAN, and a calculation can end in one that is up to 0.1 eV per atom above the lowest.", "r²SCAN can give a metal moments that are too large, or that the real one lacks, and can choose the wrong order."], "caution": "Some of these results are doubtful; see the notes after them.", "structure": {"cell": {"a": 5.481, "c": 7.972}, "sites": [["Ce", "3c", 0.5, 0, 0], ["Pt", "6i", 0.1533, 0.3066, 0], ["B", "3d", 0.5, 0, 0.5]], "relaxed_in": "r²SCAN", "starting_structure": "a measured one from the Crystallography Open Database"}, "ground_state": {"method": "r²SCAN", "program": "dft", "energy_above_hull_meV_per_atom": 0, "magnetic_order": "ferromagnetic", "kind_of_order_is_decided_in_this_method": false}, "notes_on_the_results": {"notes": ["Those differ slightly, which adds to the error of any difference between the runs, and can by itself fail a check.", "The slab of (1 0 -1 1) gave no values. A run needed more time or memory than it was given.", "The remaining notes are on the crystal's structure and ground state.", "The magnetic order is undecided, since the lowest states are too close to rank with confidence.", "The magnetic order is in doubt, since the runs that ranked the orders may have filled the orbitals differently.", "Spin–orbit coupling takes the ground state's density of states at the Fermi level from 0.36 to 0.04 per eV per atom."]}, "run_times": {"this_calculation": ["The learned potential PET-OMat, first guess at the structure, which DFT may not use (12 atoms): 8 s on 4 vCPUs (Intel Xeon).", "The learned potential PET-OMat, screening and relaxations of candidate slabs, 4 runs (at most 96 atoms): from 57 s (1 face) to 4.3 min (13 faces) on 16 vCPUs, summing to 9.1 min.", "r²SCAN relaxation in a fixed cell, 2 runs (36 atoms, spin-polarised, cell with vacuum): 5.5 min (28 k-points, 8 steps) and 6.5 min (35 k-points, 5 steps) on 16 vCPUs (AMD EPYC).", "r²SCAN single point, 3 runs (spin-polarised): from 11 s (12 atoms, 960 k-points) to 18 s (36 atoms, 60 k-points, cell with vacuum) on one H100 GPU, summing to 41 s.", "r²SCAN single point, 2 runs (spin-polarised): 36 s (12 atoms, 900 k-points) and 5.5 min (36 atoms, 70 k-points, cell with vacuum) on 16 vCPUs (AMD EPYC).", "r²SCAN single point (12 atoms, 980 k-points, spin-polarised): 10 min on 4 vCPUs (Intel Xeon 6975P-C).", "r²SCAN relaxation in a fixed cell, with its SCF unconverged, 5 runs (spin-polarised, cell with vacuum): from 29 min (36 atoms, 35 k-points) to 3.4 h (72 atoms, 20 k-points) on 16 vCPUs, summing to 8.8 h.", "r²SCAN relaxation in a fixed cell, with its SCF unconverged (72 atoms, 14 k-points, spin-polarised, cell with vacuum): 7.1 min on one H100 GPU.", "r²SCAN relaxation in a fixed cell, out of memory, 2 runs (72 atoms, spin-polarised, cell with vacuum): 2 s (20 k-points) and 3 s (14 k-points) on 32 vCPUs (AMD EPYC).", "r²SCAN relaxation in a fixed cell (24 atoms, 49 k-points, spin-polarised, cell with vacuum, 5 steps): 14 min on 16 vCPUs (AMD EPYC).", "r²SCAN relaxation in a fixed cell (48 atoms, 28 k-points, spin-polarised, cell with vacuum, 5 steps): 12 min on one H100 GPU.", "r²SCAN relaxation in a fixed cell (36 atoms, 35 k-points, spin-polarised, cell with vacuum, 5 steps): 2.8 h on 32 vCPUs (Intel Xeon).", "r²SCAN single point, with its SCF unconverged, 2 runs (spin-polarised, cell with vacuum): 23 min (24 atoms, 100 k-points) and 1.7 h (36 atoms, 70 k-points) on 16 vCPUs (AMD EPYC).", "r²SCAN single point, 2 runs (spin-polarised, cell with vacuum): 42 min (24 atoms, 100 k-points) and 2.3 h (36 atoms, 70 k-points) on 32 vCPUs (Intel Xeon).", "r²SCAN single point (48 atoms, 60 k-points, spin-polarised, cell with vacuum): 8.0 min on one H100 GPU.", "Together these used 371 vCPU-hours and 28 min of an H100."]}}